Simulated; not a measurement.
{"formula": "Sr3ZnBi", "space_group": "C2/m", "property": "band gap", "method": {"name": "HSE06, without phonons or spin–orbit coupling", "program": "dft", "known_error": "In our tests HSE06 closed several narrow gaps, of up to 0.3 eV, and an optical one of 0.75 eV. A zero can also be false where the real crystal has a lower symmetry."}, "caution": "The crystal's structure or ground state is in some doubt; see the notes after the results.", "values": {"band_gap_eV": 0.0}, "structure": {"cell": {"a": 17.623, "b": 4.551, "c": 9.396, "beta": 93.22}, "sites": [["Sr", "4i", 0.0455, 0, 0.1759], ["Sr", "4i", 0.2425, 0, 0.8155], ["Sr", "4i", 0.3932, 0, 0.4336], ["Zn", "4i", 0.2186, 0, 0.4572], ["Bi", "4i", 0.389, 0, 0.0716]], "relaxed_in": "r²SCAN+rVV10", "starting_structure": "a calculated one from the Alexandria database"}, "ground_state": {"method": "r²SCAN+rVV10", "program": "dft", "energy_above_hull_meV_per_atom": 95, "band_gap_eV": 0.0, "band_gap_with_spin_orbit_eV": 0.0, "magnetic_order": "antiferromagnetic"}, "notes_on_the_results": {"notes": ["The valence and conduction bands overlap, by at least 0.57 eV.", "The remaining notes are on the crystal's structure and ground state.", "Only some starts reach its moments, and DFT often gives such a metal moments that the real one lacks, so this one's may not be real."]}, "run_times": {"this_property": ["HSE06 single point with band energies (10 atoms, 48 k-points, bands at 9 k-points, spin-polarised): 93 s on 32 vCPUs (Intel Xeon)."]}}